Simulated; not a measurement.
{"formula": "Ba2ZnPN", "space_group": "P2_1/m", "property": "shifts of the vibrations at Γ with pressure", "method": {"name": "harmonic modes at Γ, from force constants by displacements in r²SCAN+rVV10, in cells with 2% less and more volume, with the shape and atoms relaxed", "program": "The DFT code, with our own scripts for the modes and their slopes", "known_error": "In our tests on 14 insulators without moments, half of 62 measured slopes, all under 10 cm⁻¹ per GPa, were met within 0.4, and nine in ten within 1.1."}, "notes": ["A Grüneisen parameter is −d ln ν/d ln V, and a slope is that times the frequency over the bulk modulus, both at zero pressure and 0 K.", "In our tests, two codes' Grüneisen parameters differed by up to 0.15 for lines above 170 cm⁻¹, and mostly by up to 0.4 for those from 90 to 150, and none under 90 was compared. For a line near 90 cm⁻¹ that pressure softens fast, they were −5.9 and −4.4.", "Polar modes are taken at their transverse frequencies.", "The cell's angles change too, so the axes' changes needn't add up to the volume's."], "caution": "The crystal's structure or ground state is in some doubt; see the notes after the results.", "structure": {"cell": {"a": 7.034, "b": 4.08, "c": 9.05, "beta": 108.22}, "sites": [["Ba", "2e", 0.1811, 0.25, 0.3814], ["Ba", "2e", 0.2114, 0.25, 0.9633], ["Zn", "2e", 0.5343, 0.25, 0.7462], ["P", "2e", 0.655, 0.25, 0.3018], ["N", "2e", 0.822, 0.25, 0.827]], "relaxed_in": "r²SCAN+rVV10", "starting_structure": "a calculated one from the Alexandria database"}, "values": {"highest_mode_slope_cm-1_per_GPa": 6.6, "highest_mode_gruneisen_parameter": 0.6, "least_gruneisen_parameter_of_modes_from_50_cm-1": 0.0, "modes": [{"frequency_cm-1": 58, "symmetry": "Ag", "allowed_in": "Raman", "gruneisen_parameter": 0.3, "slope_cm-1_per_GPa": 0.4, "kinetic_energy_and_motion": "Ba 79%, Zn 18%"}, {"frequency_cm-1": 64, "symmetry": "Bg", "allowed_in": "Raman", "gruneisen_parameter": 2.1, "slope_cm-1_per_GPa": 2.6, "kinetic_energy_and_motion": "Ba 83%"}, {"frequency_cm-1": 69, "symmetry": "Au", "allowed_in": "infrared", "gruneisen_parameter": 1.5, "slope_cm-1_per_GPa": 2.1, "kinetic_energy_and_motion": "Ba 99%"}, {"frequency_cm-1": 76, "symmetry": "Bg", "allowed_in": "Raman", "gruneisen_parameter": 1.1, "slope_cm-1_per_GPa": 1.7, "kinetic_energy_and_motion": "Ba 94%"}, {"frequency_cm-1": 78, "symmetry": "Bu", "allowed_in": "infrared", "gruneisen_parameter": 1.6, "slope_cm-1_per_GPa": 2.5, "kinetic_energy_and_motion": "Ba 98%"}, {"frequency_cm-1": 83, "symmetry": "Ag", "allowed_in": "Raman", "gruneisen_parameter": 0.0, "slope_cm-1_per_GPa": -0.1, "kinetic_energy_and_motion": "Ba 84%"}, {"frequency_cm-1": 90, "symmetry": "Ag", "allowed_in": "Raman", "gruneisen_parameter": 1.2, "slope_cm-1_per_GPa": 2.3, "kinetic_energy_and_motion": "Ba 71%, Zn 19%"}, {"frequency_cm-1": 106, "symmetry": "Au", "allowed_in": "infrared", "gruneisen_parameter": 1.4, "slope_cm-1_per_GPa": 3.1, "kinetic_energy_and_motion": "Zn 49%, Ba 29%, P 18%"}, {"frequency_cm-1": 111, "symmetry": "Bg", "allowed_in": "Raman", "gruneisen_parameter": 0.9, "slope_cm-1_per_GPa": 2.0, "kinetic_energy_and_motion": "Zn 58%, Ba 22%, P 20%"}, {"frequency_cm-1": 118, "symmetry": "Ag", "allowed_in": "Raman", "gruneisen_parameter": 1.3, "slope_cm-1_per_GPa": 3.1, "kinetic_energy_and_motion": "Ba 69%, Zn 16%"}, {"frequency_cm-1": 121, "symmetry": "Bu", "allowed_in": "infrared", "gruneisen_parameter": 1.9, "slope_cm-1_per_GPa": 4.7, "kinetic_energy_and_motion": "Zn 39%, Ba 34%, P 24%"}, {"frequency_cm-1": 129, "symmetry": "Bu", "allowed_in": "infrared", "gruneisen_parameter": 1.4, "slope_cm-1_per_GPa": 3.7, "kinetic_energy_and_motion": "Ba 72%, P 17%"}, {"frequency_cm-1": 130, "symmetry": "Ag", "allowed_in": "Raman", "gruneisen_parameter": 1.9, "slope_cm-1_per_GPa": 5.1, "kinetic_energy_and_motion": "P 41%, Zn 28%, Ba 26%"}, {"frequency_cm-1": 140, "symmetry": "Bu", "allowed_in": "infrared", "gruneisen_parameter": 1.4, "slope_cm-1_per_GPa": 4.0, "kinetic_energy_and_motion": "Ba 43%, P 27%, Zn 26%"}, {"frequency_cm-1": 147, "symmetry": "Ag", "allowed_in": "Raman", "gruneisen_parameter": 1.3, "slope_cm-1_per_GPa": 4.0, "kinetic_energy_and_motion": "Ba 35%, Zn 31%, P 29%"}, {"frequency_cm-1": 156, "symmetry": "Ag", "allowed_in": "Raman", "gruneisen_parameter": 0.9, "slope_cm-1_per_GPa": 2.9, "kinetic_energy_and_motion": "Zn 40%, Ba 34%, P 18%"}, {"frequency_cm-1": 166, "symmetry": "Bu", "allowed_in": "infrared", "gruneisen_parameter": 0.4, "slope_cm-1_per_GPa": 1.4, "kinetic_energy_and_motion": "P 51%, Zn 42%"}, {"frequency_cm-1": 221, "symmetry": "Au", "allowed_in": "infrared", "gruneisen_parameter": 1.54, "slope_cm-1_per_GPa": 6.9, "kinetic_energy_and_motion": "N 57%, Zn 24%, P 18%; turns ZnN groups"}, {"frequency_cm-1": 245, "symmetry": "Bg", "allowed_in": "Raman", "gruneisen_parameter": 1.29, "slope_cm-1_per_GPa": 6.4, "kinetic_energy_and_motion": "N 87%; turns ZnN groups"}, {"frequency_cm-1": 258, "symmetry": "Ag", "allowed_in": "Raman", "gruneisen_parameter": 0.98, "slope_cm-1_per_GPa": 5.1, "kinetic_energy_and_motion": "P 63%, Zn 33%; stretches Zn–P"}, {"frequency_cm-1": 259, "symmetry": "Bg", "allowed_in": "Raman", "gruneisen_parameter": 1.84, "slope_cm-1_per_GPa": 9.6, "kinetic_energy_and_motion": "P 72%, Zn 17%; stretches Zn–P"}, {"frequency_cm-1": 266, "symmetry": "Bu", "allowed_in": "infrared", "gruneisen_parameter": 0.98, "slope_cm-1_per_GPa": 5.2, "kinetic_energy_and_motion": "P 61%, Zn 37%; stretches Zn–P"}, {"frequency_cm-1": 274, "symmetry": "Au", "allowed_in": "infrared", "gruneisen_parameter": 1.59, "slope_cm-1_per_GPa": 8.8, "kinetic_energy_and_motion": "P 55%, N 36%; stretches Zn–P"}, {"frequency_cm-1": 295, "symmetry": "Bu", "allowed_in": "infrared", "gruneisen_parameter": 0.87, "slope_cm-1_per_GPa": 5.2, "kinetic_energy_and_motion": "N 93%; turns ZnN groups"}, {"frequency_cm-1": 306, "symmetry": "Ag", "allowed_in": "Raman", "gruneisen_parameter": 0.77, "slope_cm-1_per_GPa": 4.8, "kinetic_energy_and_motion": "N 80%, P 16%; turns ZnN groups"}, {"frequency_cm-1": 534, "symmetry": "Bu", "allowed_in": "infrared", "gruneisen_parameter": 0.61, "slope_cm-1_per_GPa": 6.6, "kinetic_energy_and_motion": "N 90%; stretches Zn–N"}, {"frequency_cm-1": 542, "symmetry": "Ag", "allowed_in": "Raman", "gruneisen_parameter": 0.6, "slope_cm-1_per_GPa": 6.6, "kinetic_energy_and_motion": "N 90%; stretches Zn–N"}], "bulk_modulus_GPa": 50, "percent_change_of_axes_for_1_percent_of_volume": {"a": 0.37, "b": 0.26, "c": 0.42}}, "ground_state": {"method": "r²SCAN+rVV10", "program": "dft", "energy_above_hull_meV_per_atom": 30, "magnetic_order": "none"}, "notes_on_the_results": {"notes": ["A separate calculation of its harmonic spectrum, by frozen waves, found no imaginary mode at its own wavevectors.", "The remaining notes are on the crystal's structure and ground state.", "At its size, the gap in r²SCAN+rVV10 is typically 20 to 40% too narrow, by our tests, and can be under half the real one."]}, "run_times": {"this_property": ["r²SCAN+rVV10 relaxation in a fixed cell, 7 runs (10 atoms, 144 k-points): from 13 s (2 steps) to 18 s (4 steps) on 16 vCPUs, summing to 1.9 min.", "r²SCAN+rVV10 finite-difference Γ-point phonons with their ground state, 4 runs (10 atoms): from 1.8 min to 3.1 min (both of those: 360 k-points) on 16 vCPUs, summing to 9.2 min.", "Together these used 2.9 vCPU-hours."]}}